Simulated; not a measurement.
{"formula": "HfCo4Ga3", "space_group": "P4/mmm", "property": "magnetic moments under pressure", "method": {"name": "r²SCAN, from cells of slightly less and more volume with the shape and atoms relaxed, at 0 K", "program": "dft", "known_error": "In our tests of r²SCAN on three strongly magnetic metals, the net moment's fall with pressure was within 12% of the measured one in two of them, but three times too small in YFe₂, and in 29 crystals whose d ln m/d ln V was 1 or more, another meta-GGA found no magnetic order in half, and typically differed by a factor of two in the rest."}, "notes": ["The values leave out spin–orbit coupling.", "The remaining notes are on the crystal's structure and ground state.", "r²SCAN puts the magnetic metals Cr, Fe and Co too low in energy beside many of their compounds, so one that has been made can seem unstable, most of all where that element is among its competing phases.", "r²SCAN can give a metal moments that are too large, or that the real one lacks, and can choose the wrong order."], "structure": {"cell": {"a": 4.191, "c": 5.779}, "sites": [["Hf", "1a", 0, 0, 0], ["Co", "4i", 0, 0.5, 0.2648], ["Ga", "1b", 0, 0, 0.5], ["Ga", "1c", 0.5, 0.5, 0], ["Ga", "1d", 0.5, 0.5, 0.5]], "relaxed_in": "r²SCAN", "starting_structure": "a calculated one from the Alexandria database"}, "values": {"log_moment_slope_with_log_volume": 2.14, "hydrostatic_bulk_modulus_GPa": 167}, "ground_state": {"method": "r²SCAN", "program": "dft", "energy_above_hull_meV_per_atom": 17, "magnetic_order": "antiferromagnetic"}, "notes_on_the_results": {"notes": ["With 2% less and more volume (steps of 0.02 in ln V), and the shape and atoms relaxed, in the same magnetic order, the pressure changes by +3.52 and −3.18 GPa, which is a bulk modulus of 167 GPa. Each 1% of volume changes a by 0.36% and c by 0.28%.", "The integral of the spin density's size, which is 0.58 μB per atom, changes by −4.23% when squeezed and by +4.35% when stretched, so d ln m/d ln V is 2.14."]}, "run_times": {"this_property": ["r²SCAN relaxation in a fixed cell, 7 runs (8 atoms, 864 k-points, spin-polarised): from 18 s (1 step) to 24 s (3 steps) on 16 vCPUs (AMD EPYC), summing to 2.4 min."]}}